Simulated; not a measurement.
{"formula": "Sn5SbTe4", "space_group": "I4/mmm", "property": "Mössbauer parameters", "of": {"nucleus": "121Sb"}, "method": {"name": "r²SCAN+rVV10", "program": "dft", "known_error": "In our tests its isomer shifts missed 16 measured ones by 0.5 mm/s on average, and its quadrupole couplings missed 83 measured ones of various elements, three of them Sb's, by 10% in the median."}, "notes": ["The parameters are for atoms at rest. Velocities are for the γ ray of 37.13 keV. The coupling is eQVzz, for the ground level's tabulated quadrupole moment Q of −543 mb (Stone, IAEA, INDC(NDS)-0833, 2021).", "The isomer shift is against InSb, from the density at the nucleus by a straight line that is fitted to the measured shifts of 16 sites. In our tests that line put InSb itself at +0.47 mm/s, and not at zero. How well it ranks similar crystals hasn't been tested.", "Spin–orbit coupling is left out, which can move the gradients at and beside Sn, Sb and Te. In our tests it moved some heavy elements' by next to nothing, and Bi's in Bi₂Se₃ by over half."], "caution": "Some of these results are doubtful; see the notes after them.", "structure": {"cell": {"a": 4.423, "c": 31.597}, "sites": [["Sn", "2a", 0, 0, 0], ["Sn", "4e", 0, 0, 0.2011], ["Sn", "4e", 0, 0, 0.4031], ["Sb", "2b", 0, 0, 0.5], ["Te", "4e", 0, 0, 0.0995], ["Te", "4e", 0, 0, 0.3003]], "relaxed_in": "r²SCAN+rVV10", "starting_structure": "a calculated one from the Alexandria database"}, "values": {"sites": {"Sb": {"isomer_shift_mm_per_s": -1.03, "quadrupole_coupling_mm_per_s": 4.47, "Vzz_1e21_V_per_m2": -10.2, "asymmetry": 0, "Vzz_axis": "along c (towards a neighbouring Sn)"}}}, "ground_state": {"method": "r²SCAN+rVV10", "program": "dft", "energy_above_hull_meV_per_atom": 17, "magnetic_order": "none"}, "notes_on_the_results": {"notes": ["At Sb, a coarser mesh of k-points changes the quadrupole coupling by 0.29 mm/s.", "By Löwdin's projections, Sb's valence shell holds 1.66 s and 3.40 p electrons, of which the p orbital along the axis of Vzz holds 1.18 electrons, and the two across it 1.11 each on average. These counts move charge from anions to cations, so they compare only between sites with like neighbours, and to about 0.03 electron. In our tests an imbalance of under 0.2 electron followed the gradient poorly. In a few test crystals an s electron was worth about −19 mm/s of shift, and a p electron +1."]}, "run_times": {"this_property": ["r²SCAN+rVV10 single point with electric field gradients, 2 runs (10 atoms): 10 s (675 k-points) and 22 s (1,323 k-points) on 16 vCPUs (AMD EPYC).", "r²SCAN+rVV10 single point (10 atoms, 288 k-points): 34 s on 4 vCPUs (AMD EPYC).", "Together these used 11 vCPU-minutes."]}}